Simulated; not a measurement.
{"formula": "CeScO3", "space_group": "Pnma", "property": "electronic permittivity and Born charges", "method": {"name": "HSE06 perturbation theory, with the ions held, on the structure from r²SCAN+U (U = 1 eV on Ce), in its magnetic order", "program": "dft", "known_error": "In our tests of HSE06 on 15 magnetic insulators, beside four in which it gave no value or didn't finish, the electronic permittivity was typically 6% from the measured one, and no crystal's mean error was much over 10%, except in two compounds of Eu, whose values were 20 and 51% too high."}, "notes": ["The indices and the reflectance, at normal incidence, hold well below the gap and above the vibrations, and the polarisability is by Clausius and Mossotti's relation. A single permittivity is a mean over directions, and the single index and the reflectance follow from the mean electronic permittivity. The principal indices are listed lowest first, and the birefringence is their spread.", "Tensors have x along a and y in the plane of a and b, and a Born tensor is that of the atom at its site's listed position, with a row for each direction of the field. An element's sites are numbered in the structure's order.", "The structure's stability wasn't tested in HSE06.", "The remaining notes are on the crystal's structure and ground state.", "In our tests on UO₂, CeO₂ and CeF₃, the gap in r²SCAN+U was about 1 to 3 eV too narrow (against the measured gaps in Chen and Kaltsoyannis, J. Phys. Chem. C 126, 11426, 2022; Lukens et al., Chemical Science, 2023; and Itoh et al., Journal of Luminescence, 2009).", "r²SCAN+U can choose the wrong magnetic order, or give one to a crystal that really has none."], "caution": "The crystal's structure or ground state is in some doubt; see the notes after the results.", "structure": {"cell": {"a": 5.808, "b": 8.049, "c": 5.626}, "sites": [["Ce", "4c", 0.0527, 0.25, 0.4877], ["Sc", "4a", 0, 0, 0], ["O", "4c", 0.4623, 0.25, 0.6045], ["O", "8d", 0.201, 0.5546, 0.6999]], "relaxed_in": "r²SCAN+U (U = 1 eV on Ce)", "starting_structure": "a calculated one from the Materials Project"}, "values": {"electronic_permittivity": 4.43, "refractive_index": 2.1, "principal_refractive_indices": [2.098, 2.104, 2.111], "birefringence": 0.013, "reflectance_below_the_gap": 0.127, "electronic_polarisability_Å3_per_formula_unit": 8.37, "electronic_permittivity_tensor": [[4.46, 0, 0], [0, 4.4, 0], [0, 0, 4.43]], "born_charges_e": [{"site": "Ce", "mean": 4.12, "tensor": [[4.14, 0, 0.16], [0, 3.97, 0], [0.32, 0, 4.26]]}, {"site": "Sc", "mean": 3.98, "tensor": [[4.0, -0.24, 0.18], [-0.15, 3.99, 0.18], [0.06, 0.05, 3.95]]}, {"site": "O1", "mean": -2.7, "tensor": [[-2.32, 0, -0.36], [0, -3.03, 0], [-0.41, 0, -2.75]]}, {"site": "O2", "mean": -2.7, "tensor": [[-2.91, 0.2, 0.32], [0.21, -2.46, -0.06], [0.31, -0.01, -2.73]]}]}, "ground_state": {"method": "r²SCAN+U", "program": "dft", "energy_above_hull_meV_per_atom": 0, "magnetic_order": "antiferromagnetic", "kind_of_order_is_decided_in_this_method": false}, "notes_on_the_results": {"notes": ["The remaining notes are on the crystal's structure and ground state.", "Learned potentials relaxed some other structures of this formula and put them higher, and DFT didn't calculate them, so one may still be lower.", "The magnetic order is undecided, since the lowest states are too close to rank with confidence.", "The gap depends on the order: in r²SCAN+U and on the same k-points, another state, with a net moment of 0.5 μB per formula unit, has a gap that is 0.16 eV narrower."]}, "run_times": {"this_property": ["HSE06 single point (20 atoms, 24 k-points, spin-polarised): 5.5 min on 16 vCPUs (AMD EPYC).", "HSE06 DFPT permittivity and Born charges with their ground state (20 atoms, 24 k-points, spin-polarised): 30 min on 32 vCPUs (AMD EPYC).", "Together these used 17 vCPU-hours."]}}